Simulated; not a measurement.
{"formula": "Ca2Ag3Al4Sn", "space_group": "P-4m2", "property": "relaxed structure and formation energy", "method": {"name": "r²SCAN", "program": "dft", "known_error": "On alloys and other crystals with few anions or none in our tests, it missed measured formation enthalpies by 0.05 eV per atom and volumes by 1.5% on average. Its competing phases and elements may have used any of our builds. Put on one zero, their energies agreed within 0.13 meV per atom in nine of ten, but about one magnetic run in fifty ended in another state."}, "notes": ["A learned potential took the relaxation's first steps, and DFT finished it. No distortion of lower symmetry was looked for, except any that an order of spins or orbitals brings, so the crystal may be unstable against one.", "The values with spin–orbit coupling rest on a further run, with no atom moved. All the others leave it out.", "The hull is built from a list of measured and predicted phases of these elements, in the same method. Most of those were relaxed by a learned potential and then loosely by DFT, which in a few left the potential's cell as it was.", "In our tests the cohesive energies of 22 transition metals missed by 0.4 eV per atom on average, and a compound carries its elements' errors in proportion.", "The states at the Fermi level are averaged over about 0.1 eV.", "A label such as Ag1 counts that element's sites, in the structure's order.", "The formation energy is relative to fcc Ca, fcc Ag, fcc Al and grey Sn.", "Our list of phases has no other structure of this formula, so none was compared.", "r²SCAN puts grey tin, the reference for Sn, about 0.1 eV per atom too far below white tin, the metal (against the real difference in Mehl et al., arXiv:2010.07168). So a metal's formation energy can be about 0.1 eV too high for each Sn atom, as our fit to measured intermetallics also finds, with a wide scatter. That changes its energy above the hull only where elemental Sn is a competing phase."], "structure": {"cell": {"a": 4.313, "c": 11.493}, "sites": [["Ca", "2g", 0, 0.5, 0.2606], ["Ag", "1a", 0, 0, 0], ["Ag", "2g", 0, 0.5, 0.6328], ["Al", "1c", 0.5, 0.5, 0.5], ["Al", "1d", 0, 0, 0.5], ["Al", "2g", 0, 0.5, 0.8518], ["Sn", "1b", 0.5, 0.5, 0]], "relaxed_in": "r²SCAN", "before_relaxation": {"source": "a calculated one from the Alexandria database", "space_group": "P-4m2", "cell": {"a": 4.342, "c": 11.535}, "sites": [["Ca", "2g", 0, 0.5, 0.26], ["Ag", "1a", 0, 0, 0], ["Ag", "2g", 0, 0.5, 0.6324], ["Al", "1c", 0.5, 0.5, 0.5], ["Al", "1d", 0, 0, 0.5], ["Al", "2g", 0, 0.5, 0.8516], ["Sn", "1b", 0.5, 0.5, 0]]}}, "values": {"formation_energy_eV_per_atom": -0.268, "energy_above_hull_meV_per_atom": 85, "cohesive_energy_eV_per_atom": 3.31, "band_gap_eV": 0.0, "states_at_fermi_level_per_eV_per_atom": 0.37, "unenhanced_sommerfeld_coefficient_mJ_per_K2_per_mol_of_atoms": 0.86, "density_g_per_cm3": 4.9, "volume_Å3_per_atom": 21.38, "magnetic_order": "none", "formation_energy_with_spin_orbit_eV_per_atom": -0.27, "band_gap_with_spin_orbit_eV": 0.0, "states_at_fermi_level_with_spin_orbit_per_eV_per_atom": 0.36, "dimensions_of_bonding": 3, "is_polar": false, "nearest_neighbours_Å": {"Ag–Al": 2.52, "Al–Sn": 2.75, "Ca–Ag": 3.29}, "neighbours": {"Ca": "6 Ag (4 at 3.29 and 2 at 3.69 Å), 8 Al (4 at 3.31 and 4 at 3.50 Å) and 2 Sn at 3.69 Å", "Ag1": "4 Al at 2.75 Å, 4 Sn at 3.05 Å and 4 Ca at 3.69 Å [distorted cuboctahedron]", "Ag2": "5 Al (1 at 2.52 and 4 at 2.64 Å) and 4 Ca at 3.29 Å", "Al1 and Al2": "4 Ag at 2.64 Å, 4 Al at 3.05 Å and 4 Ca at 3.50 Å [distorted cuboctahedron]", "Al3": "3 Ag (1 at 2.52 and 2 at 2.75 Å), 2 Sn at 2.75 Å and 4 Ca at 3.31 Å", "Sn": "4 Al at 2.75 Å, 4 Ag at 3.05 Å and 4 Ca at 3.69 Å [distorted cuboctahedron]"}, "lowest_mixture_of_other_formulas": [{"formula": "CaAg2Al3", "space_group": "P6/mmm", "share_of_atoms": 0.8, "formation_energy_eV_per_atom": -0.302, "structure_is_from": "Alexandria"}, {"formula": "CaSn2", "space_group": "R-3m", "share_of_atoms": 0.1, "formation_energy_eV_per_atom": -0.548, "structure_is_by_analogy": true}, {"formula": "CaAgSn", "space_group": "P-6m2", "share_of_atoms": 0.1, "formation_energy_eV_per_atom": -0.564, "structure_is_by_analogy": true}], "energy_above_that_mixture_meV_per_atom": 85}, "notes_on_the_results": {"notes": ["No lower state came from starting with parallel spins."]}, "run_times": {"relaxation_and_ground_state": ["The learned potential PET-MAD, first guess at the structure, which DFT may not use (10 atoms): 17 s on 4 vCPUs (Intel Xeon).", "r²SCAN single point, 5 runs (10 atoms): from 11 s (144 k-points, light settings) to 16 s (384 k-points) on 4 vCPUs, summing to 69 s.", "r²SCAN relaxation, 2 runs (10 atoms): 8 s (196 k-points, 6 steps) and 12 s (384 k-points, 5 steps) on 16 vCPUs (AMD EPYC).", "r²SCAN single point with band energies (10 atoms, 200 k-points, bands at 121 k-points): 12 s on 16 vCPUs (AMD EPYC).", "r²SCAN single point with density of states (10 atoms, 147 k-points, 1,176-point k-mesh for the density of states): 8 s on 16 vCPUs (AMD EPYC).", "r²SCAN+SOC single point with density of states (10 atoms, 147 k-points, 1,176-point k-mesh for the density of states): 33 s on 16 vCPUs (AMD EPYC).", "Together these used 25 vCPU-minutes."]}}